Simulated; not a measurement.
{"material": "Ag(001) on MoB₂(10−14) (rhombohedral MoB₂ structure)", "family": "metal films on borides", "design": {"metal": "Ag(001)", "substrate": "MoB2(10-14)"}, "interface": "Ag(001) on MoB₂(10−14) (rhombohedral MoB₂ structure)", "metal_structure": "fcc", "model": "A clean film on a clean face, at 0 K. It is strained to a common cell with at least six of its atoms to a layer, and never to a smaller one or a multiple of that, even where the two lattices match, so it usually meets the face at many different sites. The work of adhesion is the work to part them, or twice the metal's surface energy if that is less. The contact angle follows from it by the Young–Dupré equation.", "method": "r²SCAN+rVV10 with PAW at 450 eV, in the DFT code. The learned potential PET-MAD searched for the face's reconstruction and the film's placing, and DFT relaxed the lowest that it found, with the ceramic's lower half held and the film's outer layers rigid. There is no dipole correction. Each material's crystal and surface energy, and an insulator's band edges, were calculated once beforehand, and aren't among this design's timed runs.", "check_against_measurements": {"summary": "The work of adhesion was compared with published wetting, mostly read at second hand (Samsonov 1973, Passerone 2006 and 2007, and others). Nearly all is of liquid drops, whose works were divided by 0.78, the median ratio of the liquids' measured tensions to the calculated surface energies. On 18 pairs, changes were 1.21 J/m² off, against 1.36 for predicting none. All 18 were calculated to wet fully, though 13 were measured at over 90°, perhaps on oxidised faces. Each value is then twice the metal's surface energy, whatever the substrate. With one disputed pair, Cu on TiB₂, the method is no better than predicting no change. The height is unchecked. Those pairs are all on TiB₂, ZrB₂ and HfB₂, so the other borides are unchecked, as are films of Sb, Bi and compounds.", "properties": {"work of adhesion": {"bar": "missed, with an error in a change of 1.21 J/m² where at most 0.45 was allowed, and 55% of signs right where 80% were needed", "least_change_taken_as_resolved": "1.3 J/m²"}}}, "known_limit": "The work to part is the strained film's, while the metal's surface energy is the unstrained one. The contact angle, the cap on the work of adhesion and any interface energy therefore mix the two, and may be biased where the strain changes the film's area by over 5%, as it does in this cell. The size of that bias wasn't calculated.", "work_of_adhesion_J_per_m2": 2.43, "work_to_part_J_per_m2": 2.43, "work_to_part_before_sides_relax_J_per_m2": 2.66, "work_to_part_by_PET_MAD_J_per_m2": 1.78, "contact_angle_degrees": 28, "metal_surface_energy_J_per_m2": 1.29, "ceramic_surface_energy_mean_of_both_faces_J_per_m2": 2.72, "first_layer_above_highest_ceramic_atom_angstrom": 2.0, "first_layer_to_nearest_ceramic_atom": {"Ag–B": {"least_angstrom": 2.26, "mean_angstrom": 2.47}, "Ag–Mo": {"least_angstrom": 2.8, "mean_angstrom": 2.98}}, "in_the_top_angstrom_of_a_cell_of_the_bare_face": "4 B and 2 Mo", "area_angstrom2": 70.2, "film_principal_strains": [-0.0023, -0.0592], "angle_as_laid_between_film_shortest_in_plane_bond_and_face_shortest_repeat_degrees": 17.9, "k_mesh": [3, 3, 1], "crystals": ["MoB₂ is indexed in R-3m, with a = 3.010 Å, c = 20.848 Å, as DFT relaxed it. It started from the Materials Project's entry mp-2331, which PET-MAD relaxed first."], "structure_relaxed_by_PET_MAD": {"cell_angstrom": [[-8.332, 0.0, 0.0], [3.261, -8.419, 0.0], [0.0, 0.0, 27.378]], "elements": ["B", "B", "B", "Mo", "Mo", "Mo", "B", "B", "B", "B", "B", "B", "Mo", "Mo", "Mo", "B", "B", "B", "B", "B", "B", "Mo", "Mo", "Mo", "B", "B", "B", "B", "B", "B", "Mo", "Mo", "Mo", "B", "B", "B", "B", "B", "B", "Mo", "Mo", "Mo", "B", "B", "B", "B", "B", "B", "Mo", "Mo", "Mo", "B", "B", "B", "B", "B", "B", "Mo", "Mo", "Mo", "B", "B", "B", "B", "B", "B", "Mo", "Mo", "Mo", "B", "B", "B", "Ag", "Ag", "Ag", "Ag", "Ag", "Ag", "Ag", "Ag", "Ag", "Ag", "Ag", "Ag", "Ag", "Ag", "Ag", "Ag", "Ag", "Ag", "Ag", "Ag", "Ag", "Ag", "Ag", "Ag", "Ag", "Ag", "Ag", "Ag", "Ag", "Ag", "Ag", "Ag", "Ag", "Ag", "Ag", "Ag"], "positions_angstrom": [[0.429, -6.287, 5.642], [-0.658, -3.481, 5.642], [-1.745, -0.674, 5.642], [1.458, -4.276, 5.605], [0.371, -1.469, 5.605], [2.545, -7.082, 5.605], [-3.638, -7.864, 5.5], [-4.725, -5.057, 5.5], [-5.812, -2.251, 5.5], [-3.693, -6.271, 6.03], [-4.78, -3.465, 6.03], [-5.867, -0.658, 6.03], [-1.596, -7.073, 6.47], [-2.683, -4.266, 6.47], [-3.77, -1.46, 6.47], [-0.494, -5.031, 6.341], [-1.581, -2.225, 6.341], [0.593, -7.838, 6.341], [0.823, -4.522, 7.714], [-0.264, -1.716, 7.714], [1.91, -7.328, 7.714], [-4.208, -8.085, 7.805], [-5.295, -5.278, 7.805], [-6.382, -2.472, 7.805], [-3.097, -6.041, 7.842], [-4.184, -3.234, 7.842], [-5.271, -0.428, 7.842], [-2.194, -7.305, 8.647], [-3.281, -4.498, 8.647], [-4.368, -1.692, 8.647], [-1.04, -5.244, 8.709], [-2.128, -2.438, 8.709], [0.047, -8.051, 8.709], [1.189, -5.994, 8.776], [0.102, -3.188, 8.776], [-0.985, -0.382, 8.776], [-4.783, -8.31, 10.053], [-5.87, -5.504, 10.051], [-6.958, -2.696, 10.052], [-3.64, -6.254, 10.127], [-4.728, -3.447, 10.129], [-5.816, -0.643, 10.129], [-1.406, -7.003, 10.206], [-2.494, -4.196, 10.203], [-3.578, -1.386, 10.202], [-1.615, -5.47, 11.011], [-2.698, -2.659, 11.006], [-0.523, -8.272, 11.013], [0.616, -6.217, 11.057], [-0.473, -3.408, 11.051], [-1.556, -0.599, 11.06], [-5.516, -6.978, 11.105], [-6.604, -4.172, 11.105], [-7.692, -1.365, 11.111], [-4.218, -6.481, 12.41], [-5.316, -3.675, 12.414], [-6.392, -0.878, 12.412], [-2.03, -7.256, 12.435], [-3.13, -4.44, 12.429], [-4.203, -1.636, 12.417], [-0.96, -5.216, 12.682], [-2.04, -2.396, 12.671], [0.142, -8.013, 12.688], [0.01, -6.452, 13.381], [-1.106, -3.65, 13.337], [-2.19, -0.849, 13.39], [1.085, -4.396, 13.243], [0.026, -1.611, 13.271], [2.211, -7.216, 13.256], [-3.98, -8.009, 13.223], [-5.071, -5.189, 13.241], [-6.142, -2.388, 13.257], [-9.826, -6.008, 15.235], [-9.155, -3.285, 15.579], [-6.464, -8.845, 15.595], [-7.011, -5.882, 15.637], [-6.4, -2.866, 15.506], [-3.682, -8.462, 15.455], [-4.249, -5.705, 15.343], [-11.921, -3.028, 15.17], [-9.252, -8.748, 15.206], [-10.805, -7.246, 17.641], [-10.903, -4.524, 17.53], [-10.931, -1.788, 17.652], [-8.067, -7.428, 17.645], [-8.111, -4.538, 17.785], [-8.113, -1.656, 17.654], [-5.261, -7.231, 17.644], [-5.334, -4.391, 17.644], [-5.319, -1.559, 17.642], [-9.404, -5.889, 19.84], [-9.565, -3.082, 19.84], [-6.465, -8.695, 19.84], [-6.626, -5.889, 19.84], [-6.788, -3.082, 19.84], [-3.688, -8.695, 19.84], [-3.849, -5.889, 19.84], [-12.343, -3.082, 19.84], [-9.243, -8.695, 19.84], [-10.712, -7.292, 21.878], [-10.873, -4.485, 21.878], [-11.035, -1.679, 21.878], [-7.935, -7.292, 21.878], [-8.096, -4.485, 21.878], [-8.257, -1.679, 21.878], [-5.157, -7.292, 21.878], [-5.318, -4.485, 21.878], [-5.48, -1.679, 21.878]]}, "structure_relaxed_by_DFT": {"cell_angstrom": [[-8.332, 0.0, 0.0], [3.261, -8.419, 0.0], [0.0, 0.0, 27.378]], "elements": ["B", "B", "B", "Mo", "Mo", "Mo", "B", "B", "B", "B", "B", "B", "Mo", "Mo", "Mo", "B", "B", "B", "B", "B", "B", "Mo", "Mo", "Mo", "B", "B", "B", "B", "B", "B", "Mo", "Mo", "Mo", "B", "B", "B", "B", "B", "B", "Mo", "Mo", "Mo", "B", "B", "B", "B", "B", "B", "Mo", "Mo", "Mo", "B", "B", "B", "B", "B", "B", "Mo", "Mo", "Mo", "B", "B", "B", "B", "B", "B", "Mo", "Mo", "Mo", "B", "B", "B", "Ag", "Ag", "Ag", "Ag", "Ag", "Ag", "Ag", "Ag", "Ag", "Ag", "Ag", "Ag", "Ag", "Ag", "Ag", "Ag", "Ag", "Ag", "Ag", "Ag", "Ag", "Ag", "Ag", "Ag", "Ag", "Ag", "Ag", "Ag", "Ag", "Ag", "Ag", "Ag", "Ag", "Ag", "Ag", "Ag"], "positions_angstrom": [[0.429, -6.287, 5.642], [-0.658, -3.481, 5.642], [-1.745, -0.674, 5.642], [1.458, -4.276, 5.605], [0.371, -1.469, 5.605], [2.545, -7.082, 5.605], [-3.638, -7.864, 5.5], [-4.725, -5.057, 5.5], [-5.812, -2.251, 5.5], [-3.693, -6.271, 6.03], [-4.78, -3.465, 6.03], [-5.867, -0.658, 6.03], [-1.596, -7.073, 6.47], [-2.683, -4.266, 6.47], [-3.77, -1.46, 6.47], [-0.494, -5.031, 6.341], [-1.581, -2.225, 6.341], [0.593, -7.838, 6.341], [0.823, -4.522, 7.714], [-0.264, -1.716, 7.714], [1.91, -7.328, 7.714], [-4.208, -8.085, 7.805], [-5.295, -5.278, 7.805], [-6.382, -2.472, 7.805], [-3.097, -6.041, 7.842], [-4.184, -3.234, 7.842], [-5.271, -0.428, 7.842], [-2.194, -7.305, 8.647], [-3.281, -4.498, 8.647], [-4.368, -1.692, 8.647], [-1.04, -5.244, 8.709], [-2.128, -2.438, 8.709], [0.047, -8.051, 8.709], [1.189, -5.994, 8.776], [0.102, -3.188, 8.776], [-0.985, -0.382, 8.776], [-4.808, -8.321, 10.039], [-5.895, -5.513, 10.035], [-6.983, -2.706, 10.036], [-3.644, -6.254, 10.122], [-4.734, -3.447, 10.121], [-5.822, -0.644, 10.124], [-1.424, -7.009, 10.193], [-2.515, -4.202, 10.191], [-3.598, -1.393, 10.192], [-1.616, -5.47, 10.985], [-2.702, -2.66, 10.986], [-0.522, -8.272, 10.987], [0.6, -6.224, 11.027], [-0.492, -3.417, 11.016], [-1.574, -0.609, 11.03], [-5.521, -6.982, 11.092], [-6.608, -4.175, 11.09], [-7.696, -1.37, 11.101], [-4.23, -6.482, 12.391], [-5.326, -3.675, 12.403], [-6.399, -0.879, 12.407], [-2.018, -7.25, 12.398], [-3.116, -4.435, 12.404], [-4.192, -1.628, 12.396], [-0.948, -5.211, 12.657], [-2.03, -2.392, 12.652], [0.152, -8.007, 12.667], [0.028, -6.442, 13.356], [-1.077, -3.638, 13.304], [-2.173, -0.839, 13.361], [1.093, -4.394, 13.229], [0.032, -1.61, 13.268], [2.215, -7.214, 13.248], [-3.985, -8.003, 13.21], [-5.08, -5.192, 13.215], [-6.15, -2.39, 13.246], [-9.906, -6.017, 15.14], [-9.186, -3.309, 15.533], [-6.492, -8.855, 15.555], [-7.05, -5.891, 15.589], [-6.44, -2.809, 15.477], [-3.726, -8.393, 15.418], [-4.297, -5.632, 15.298], [-11.942, -2.985, 15.058], [-9.314, -8.734, 15.163], [-10.781, -7.245, 17.584], [-10.928, -4.528, 17.446], [-10.976, -1.796, 17.584], [-8.052, -7.43, 17.59], [-8.127, -4.531, 17.709], [-8.151, -1.65, 17.587], [-5.249, -7.213, 17.562], [-5.359, -4.383, 17.594], [-5.357, -1.558, 17.602], [-9.405, -5.89, 19.744], [-9.566, -3.084, 19.744], [-6.466, -8.697, 19.744], [-6.627, -5.89, 19.744], [-6.788, -3.084, 19.744], [-3.688, -8.697, 19.744], [-3.85, -5.89, 19.744], [-12.343, -3.084, 19.744], [-9.243, -8.697, 19.744], [-10.713, -7.293, 21.782], [-10.874, -4.487, 21.782], [-11.035, -1.68, 21.782], [-7.935, -7.293, 21.782], [-8.097, -4.487, 21.782], [-8.258, -1.68, 21.782], [-5.158, -7.293, 21.782], [-5.319, -4.487, 21.782], [-5.48, -1.68, 21.782]]}, "run_times": ["search of a film's placings with PET-MAD (108 atoms): 125 s on 16 vCPUs (AMD EPYC).", "r²SCAN+rVV10 relaxation of a slab, 5 runs (36 to 108 atoms): 33 to 185 s each on 16 vCPUs (AMD EPYC)."]}